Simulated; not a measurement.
{"formula": "MgMn2S4", "space_group": "I4_1/amd", "property": "electric field gradients and quadrupole couplings", "method": {"name": "r²SCAN", "program": "dft", "known_error": "In our tests on 74 crystals, none a known magnet or with a U, 83 quadrupole couplings lay typically 10% from the measured ones, but small ones can be far off, and in four salts with nearly degenerate d orbitals Fe's Mössbauer splittings were mostly 1.6 to 3 times too large."}, "notes": ["The gradients are for atoms at rest. Vzz is the tensor's principal value of largest size. A coupling is the size of eQVzz/h, for the isotope's tabulated quadrupole moment Q (Stone, IAEA, INDC(NDS)-0833, 2021).", "The gradients are those of the magnetic state, whose order, uneven filling of the orbitals or slight distortion can give a site a gradient or an asymmetry that the structure's symmetry forbids. Where it makes a site's atoms differ, the largest is given. An NQR line leaves out the hyperfine field of that order, which would split it.", "The remaining notes are on the crystal's structure and ground state.", "Without a U, r²SCAN can turn an insulating sulfide or selenide with moments into a metal, as r²SCAN did GaV₄S₈ in our tests, though most such metals had no gap in HSE06 either.", "r²SCAN can give a metal moments that are too large, or that the real one lacks, and can choose the wrong order."], "caution": "Some of these results are doubtful; see the notes after them.", "structure": {"origin_choice": 2, "cell": {"a": 7.478, "c": 9.647}, "sites": [["Mg", "4a", 0, 0.75, 0.125], ["Mn", "8d", 0, 0, 0.5], ["S", "16h", 0, 0.0268, 0.2567]], "relaxed_in": "r²SCAN", "starting_structure": "a calculated one from the Materials Project"}, "values": {"sites": {"Mg": {"Vzz_1e21_V_per_m2": 0.61, "asymmetry": 0.0, "isotope": "25Mg", "quadrupole_coupling_size_MHz": 2.91, "highest_NQR_line_MHz": 0.874}, "Mn": {"Vzz_1e21_V_per_m2": 1.19, "asymmetry": 0.32, "Vzz_axis": "at 14° to its shortest bond (to S)", "isotope": "55Mn", "quadrupole_coupling_size_MHz": 9.53, "highest_NQR_line_MHz": 2.8}, "S": {"Vzz_1e21_V_per_m2": -2.57, "asymmetry": 0.8, "isotope": "33S", "quadrupole_coupling_size_MHz": 4.32, "highest_NQR_line_MHz": 2.38}}}, "ground_state": {"method": "r²SCAN", "program": "dft", "energy_above_hull_meV_per_atom": 61, "magnetic_order": "antiferromagnetic"}, "notes_on_the_results": {"notes": ["By Löwdin's projections, Mn's d orbitals hold 5.32 electrons, and dxy + dx²−y² − (dxz + dyz)/2 − dz² is +0.14, with z along the axis of Vzz. These counts move charge from anions to cations, so they compare only between sites with like neighbours, and to about 0.03 electron. A positive imbalance makes Vzz more positive, but uneven p orbitals, which aren't counted, often outweigh it.", "At Mg and S, a coarser mesh of k-points may change the gradient by up to a quarter, or by 0.04 × 10²¹ V/m² where it is small.", "The remaining notes are on the crystal's structure and ground state.", "The crystal's relaxation began in space group Fd-3m with 14 atoms in the primitive cell, and didn't keep that symmetry.", "Another structure of this formula, one from the Materials Project in space group Imma, lies 19 meV per atom below the crystal.", "Against the structure on which the magnetic orders were first compared, the lowest one's relaxation strains the crystal by up to 6.5% and shifts atoms by up to 0.06 Å."]}, "run_times": {"this_property": ["r²SCAN single point with electric field gradients, 2 runs (14 atoms, spin-polarised): 27 s (7×7×7 k-mesh) and 28 s (9×9×9 k-mesh) on 16 vCPUs.", "r²SCAN single point (14 atoms, 7×7×7 k-mesh, spin-polarised): 44 s on 16 vCPUs (Intel Xeon).", "Together these used 26 vCPU-minutes."]}}